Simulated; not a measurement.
{"formula": "Rb3Dy3US8", "space_group": "R-3m", "property": "effective masses", "method": {"name": "r²SCAN+rVV10 without spin–orbit coupling or phonons, as the bare bands' conductivity masses, averaged over each edge's carriers at 300 K", "program": "Our DFT code and BoltzTraP2 26.3.1"}, "notes": ["A carrier's mass is the harmonic mean over directions.", "The distance to the next band is the least at one k-point, among the states within 0.1 eV of the edge.", "The masses are averaged over magnetic domains.", "Real 4f levels, which are left out, can lie within the gap, and then take the place of a band edge.", "The moments are held in their order, which a real crystal may have lost at 300 K. Another order, even of nearly the same energy, can halve or double a heavy mass.", "Values are capped at 50 mₑ. A heavier mass is only rough, and the interpolation's noise can make it far too light.", "In reality an actinide's 5f bands are much changed by spin–orbit coupling and by correlation, which are left out, so the figures for any edge that is made of them are only a rough guide.", "The remaining notes are on the crystal's structure and ground state.", "Dy is calculated as trivalent, with its 4f electrons held in the core, so their moment and levels are left out. Its PAW file is pslibrary's, regenerated with an added f projector that was set by agreement with VASP.", "A partly filled 5f shell has several states in r²SCAN, and a calculation can end in one that is up to 0.1 eV per atom above the lowest, with another gap and another ranking of the magnetic orders.", "The ground state's moments on uranium are the spins alone, without the orbital moments that spin–orbit coupling brings. The real moments on uranium, and their order, may be quite different, or they may vanish.", "r²SCAN puts the filled 5f levels of uranium too high and the empty ones too low, so the real gap may be much wider than r²SCAN's.", "r²SCAN+rVV10 can choose the wrong magnetic order, or give one to a crystal that really has none."], "caution": "Some of these results are doubtful; see the notes after them.", "structure": {"cell": {"a": 8.02, "c": 23.146}, "sites": [["Rb", "9d", 0.5, 0, 0.5], ["Dy", "9e", 0.5, 0, 0], ["U", "3a", 0, 0, 0], ["S", "6c", 0, 0, 0.2696], ["S", "18h", 0.1652, 0.8348, 0.0634]], "relaxed_in": "r²SCAN+rVV10", "starting_structure": "a calculated one from the Alexandria database"}, "values": {"electron_mass_mₑ": 4.7, "electron_masses_by_direction_mₑ": {"in the ab plane": 3.2, "along c": "over 50"}, "electron_density_of_states_mass_mₑ": 6.7, "effective_density_of_conduction_states_at_300_K_per_cm3": 4.4e+20, "distance_to_the_next_conduction_band_of_its_spin_eV": 0.03, "hole_mass_mₑ": 15, "hole_masses_by_direction_mₑ": {"in the ab plane": 10, "along c": "over 50"}, "hole_density_of_states_mass_mₑ": 7.8, "effective_density_of_valence_states_at_300_K_per_cm3": 5.4e+20, "distance_to_the_next_valence_band_of_its_spin_eV": 0.06}, "ground_state": {"method": "r²SCAN+rVV10", "program": "our DFT code", "energy_above_hull_meV_per_atom": 10, "magnetic_order_without_4f_moments": "antiferromagnetic"}, "notes_on_the_results": {"notes": ["Electrons: 3.16 mₑ in the ab plane and 290 along c, with a harmonic mean of 4.71. Their density-of-states mass, with all bands and valleys, is 6.74 mₑ. At the edge's own wavevector, the next band of its spin lies 0.08 eV higher. Among the states within 0.1 eV of the edge, that vertical distance falls to about 0.03 eV.", "Holes: 10.2 mₑ in the ab plane and 370 along c, with a harmonic mean of 15.1. Their density-of-states mass, with all bands and valleys, is 7.78 mₑ. At the edge's own wavevector, the next band of its spin lies 0.17 eV lower. Among the states within 0.1 eV of the edge, that vertical distance falls to about 0.06 eV.", "HSE06 puts a band edge in another valley, so the masses may differ from these.", "The gap of these bands, 0.80 eV, is well under HSE06's, 2.73, so their edges may be other states than the real ones, or have other shapes.", "The magnetic cell is twice as large as the crystal's primitive cell. That folds the bands, so the next band can be the same one, brought from another wavevector.", "The remaining notes are on the crystal's structure and ground state.", "A further run in VASP shows that spin–orbit coupling may open, close or invert a gap in the ground state."], "on_the_method": {"known_error": "We have no test on magnets or on bands as narrow as its electrons' and holes', whose masses depend strongly on the functional, and whose real carriers often hop as small polarons."}}, "run_times": {"this_property": ["Our DFT code, r²SCAN+rVV10 single point with band energies, 5 runs (30 atoms, 48 k-points, spin-polarised): from 1.8 min (bands at 22 k-points) to 6.6 min (bands at 320 k-points) on 16 vCPUs (Intel Xeon), summing to 20 min.", "BoltzTraP2, band interpolation and Boltzmann transport (30 atoms, 8 bands, 406 irreducible k-points): 4 s on 4 vCPUs (AMD EPYC).", "Together these used 5.4 vCPU-hours."]}}